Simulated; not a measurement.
{"formula": "CsKCd2Sb2", "space_group": "P-3m1", "property": "band gap", "method": {"name": "HSE06, without phonons or spin–orbit coupling, but for the values that name the coupling", "program": "dft", "known_error": "In our tests on 27 semiconductors to which it gave under 1 eV, HSE06 missed the measured gap by 0.2 eV on average."}, "notes": ["The change that spin–orbit coupling makes to the gap is from HSE06 made self-consistent with it.", "In our tests on 16 gaps under 4 eV, HSE06 with the coupling was 0.2 eV narrower than measured on average, and it can be 1 eV narrower in an ionic crystal."], "structure": {"cell": {"a": 4.832, "c": 10.822}, "sites": [["Cs", "1a", 0, 0, 0], ["K", "1b", 0, 0, 0.5], ["Cd", "2d", "1/3", "2/3", 0.2767], ["Sb", "2d", "1/3", "2/3", 0.7319]], "relaxed_in": "r²SCAN+rVV10", "starting_structure": "a calculated one from the Alexandria database"}, "values": {"band_gap_eV": 0.8, "gap_type": "direct", "valence_top_at": "Γ", "conduction_bottom_at": "Γ", "least_direct_gap_eV": 0.8, "band_gap_with_spin_orbit_eV": 0.57, "least_direct_gap_with_spin_orbit_eV": 0.57}, "ground_state": {"method": "r²SCAN+rVV10", "program": "dft", "energy_above_hull_meV_per_atom": 21, "band_gap_eV": 0.53, "band_gap_with_spin_orbit_eV": 0.34, "magnetic_order": "none"}, "run_times": {"this_property": ["HSE06 single point with band energies (6 atoms, 72 k-points, bands at 2 k-points): 27 s on 16 vCPUs (Intel Xeon).", "HSE06 single point (6 atoms, 36 k-points): 6 s on 16 vCPUs (AMD EPYC).", "HSE06+SOC single point (6 atoms, 36 k-points): 76 s on 16 vCPUs (Intel Xeon).", "Together these used 29 vCPU-minutes."]}}